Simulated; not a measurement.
{"material": "amorphous Sb₃₈Ge₂₄Se₃₈", "family": "infrared chalcogenide glasses", "design": {"base": "Se", "second": "Ge", "second_percent": 24, "third": "Sb", "third_percent": 38, "fourth": null, "fourth_percent": 0}, "nominal_atomic_percent": {"Ge": 24.0, "Sb": 38.0, "Se": 38.0}, "method": "One cell of this glass, which learned potentials quenched from the melt and DFT then relaxed. One cell's values scatter about the glass's. The melts were cooled under a load, which was chosen to bring six trial glasses near their measured densities. So fast a quench leaves more disorder than a real glass has, and the composition may really crystallise or unmix. VASP then calculated the cells in r²SCAN+rVV10 at one k-point, without spin. A cell counts as relaxed if no force is over 0.15 eV/Å. A learned potential proposes how the ions follow a strain or a field, and directions in which it slides are pinned. That can leave one cell's modulus a fifth too high. The moduli are Voigt's averages, an upper bound. Neighbours are counted within 0.4 Å of the sum of their covalent radii but not across four-membered rings, and their means are over the atoms. The mean bond length averages each kind of bond's median. The formation energy is from the elements' crystals and molecules, whose runs had their own cutoff and k-meshes, with no correction. The electrons' responses are plain r²SCAN's. The spectrum is of independent electrons on a finer mesh, with the empty bands raised by HSE06's shift. Tauc's line is fitted where α is 100,000 to 400,000 per cm. The index is at 1550 nm, from that spectrum alone. The index leaves out the defects' absorption, below the Tauc gap or under 0.25 eV in r²SCAN. A nearly gapless cell's index can be a fifth from the others'.", "check_against_measurements": {"summary": "Against measurements on chalcogenide films and glasses, this method's mean error, and its root-mean-square error in a change, were: density 3% low and 4% (32 cases, and 1 with no value); Young's modulus 14% low and 20% (32 cases); index 7% high and 11% (18 cases); dielectric constant κ 4% high and 24% (8 cases, and 2 with no value); Tauc gap 22% low and 29% (27 cases). Over amorphous materials of all sorts, they were 1% high and 2% for 50 bond lengths, and 1% high and 13% for 53 coordination numbers. Between like materials the Tauc gap did no better than predicting no change. There were too few cases to judge dielectric constant κ. No formation energy or thermal conductivity was compared.", "properties": {"density": {"bar": "met", "least_change_taken_as_resolved": "10%"}, "Young's modulus": {"bar": "missed, with an error in a change of 20%, against a bar of 13% and 44% for predicting no change", "least_change_taken_as_resolved": "22%"}, "refractive index": {"bar": "missed, with an error in a change of 11%, against a bar of 3.5% and 22% for predicting no change", "least_change_taken_as_resolved": "13%"}, "mean bond length": {"bar": "missed, with an error in a change of 2.7% among films, against a bar of 2% and 22% for predicting no change", "least_change_taken_as_resolved": "4%"}, "mean coordination number": {"bar": "missed, with an error in a change of 13% (15% among films), against a bar of 10% and 69% for predicting no change", "least_change_taken_as_resolved": "17%"}}, "failed": {"Tauc gap, between like materials": "an error in a change of 29%, against a bar of 9% and 24% for predicting no change"}}, "atoms_in_the_cell": {"Ge": 24, "Sb": 38, "Se": 38}, "density_g_per_cm3": 5.218, "youngs_modulus_gpa": 26.913, "mean_coordination": 2.94, "mean_bond_length_angstrom": 2.631, "formation_energy_ev_per_atom": -0.059, "refractive_index": 3.946, "tauc_gap_ev": 0.864, "bulk_modulus_gpa": 19.49, "shear_modulus_gpa": 10.597, "hse06_gap_between_levels_at_gamma_ev": 0.901, "failures": ["It gave no response to a field. The electrons didn't reach self-consistency."], "structure_from_the_learned_potential": {"cubic_cell_side_angstrom": 14.317, "positions_angstrom": {"Ge": [[0.068, 13.008, 2.016], [13.097, 2.199, 11.34], [7.325, 11.159, 11.858], [7.561, 8.071, 0.073], [4.059, 6.205, 9.393], [6.742, 5.306, 2.248], [8.036, 1.891, 3.218], [9.634, 0.984, 6.861], [0.366, 13.858, 9.387], [6.025, 2.337, 12.555], [9.717, 10.611, 9.254], [8.308, 2.628, 13.607], [4.71, 4.435, 12.995], [12.311, 13.328, 9.22], [11.97, 3.98, 12.82], [9.816, 8.092, 11.819], [0.142, 0.764, 12.839], [4.824, 5.718, 0.812], [1.794, 5.648, 7.005], [11.856, 11.19, 10.295], [10.801, 2.307, 8.576], [3.181, 10.821, 1.235], [8.357, 3.652, 1.537], [2.445, 11.646, 4.561]], "Sb": [[5.678, 2.36, 4.27], [0.229, 7.43, 1.178], [0.521, 3.025, 1.791], [2.276, 12.687, 7.9], [7.745, 12.227, 5.557], [12.067, 10.301, 2.813], [9.449, 4.821, 5.083], [2.701, 3.899, 3.496], [9.217, 10.205, 2.968], [3.57, 10.945, 11.595], [11.999, 5.146, 6.429], [5.346, 8.921, 4.125], [2.137, 4.102, 12.294], [11.678, 13.522, 6.656], [11.757, 2.495, 0.874], [4.532, 0.04, 12.206], [7.916, 13.978, 1.816], [13.666, 9.448, 11.067], [4.611, 1.659, 8.562], [0.425, 2.221, 9.133], [14.214, 5.936, 8.963], [12.234, 7.014, 11.901], [12.04, 8.586, 0.311], [13.403, 8.492, 4.578], [9.854, 12.93, 3.679], [6.073, 5.677, 11.026], [7.936, 9.215, 5.369], [13.388, 10.862, 13.556], [10.354, 4.931, 8.805], [11.389, 7.935, 6.542], [10.931, 0.747, 10.738], [3.068, 14.111, 3.54], [5.836, 10.63, 1.836], [4.481, 8.392, 7.927], [2.225, 1.841, 14.116], [9.186, 10.12, 13.533], [2.221, 9.573, 9.423], [1.905, 6.992, 10.785]], "Se": [[7.401, 0.302, 6.934], [1.792, 9.955, 2.978], [0.3, 5.193, 14.198], [2.841, 0.654, 6.721], [8.866, 8.395, 9.564], [11.2, 11.981, 12.457], [2.652, 7.701, 6.162], [9.784, 0.842, 14.253], [2.287, 9.728, 13.619], [13.07, 14.166, 0.248], [8.187, 4.797, 7.343], [10.468, 4.683, 1.761], [2.947, 1.989, 10.613], [10.024, 2.175, 4.697], [7.931, 7.382, 2.369], [13.238, 6.335, 3.118], [8.656, 6.398, 13.083], [13.488, 8.292, 8.115], [3.76, 4.5, 7.748], [0.854, 4.334, 5.296], [2.542, 13.17, 1.016], [5.701, 9.567, 11.066], [0.921, 13.147, 11.613], [10.048, 11.251, 6.914], [8.178, 12.278, 9.926], [4.338, 10.819, 5.74], [0.526, 0.703, 3.506], [5.157, 7.914, 14.21], [6.599, 3.176, 10.336], [5.109, 2.329, 1.755], [5.171, 13.688, 9.776], [0.625, 11.778, 6.082], [6.035, 4.963, 4.491], [12.766, 1.931, 7.213], [6.425, 12.788, 13.314], [9.68, 3.574, 11.888], [3.05, 6.208, 2.356], [5.864, 12.816, 3.332]]}}, "structure_relaxed_by_dft": {"cubic_cell_side_angstrom": 14.394, "positions_angstrom": {"Ge": [[0.128, 13.131, 1.997], [13.093, 2.297, 11.469], [7.301, 11.201, 12.091], [7.494, 8.146, 0.13], [4.151, 6.234, 9.384], [6.791, 5.255, 2.212], [8.109, 1.833, 3.184], [9.515, 1.098, 7.001], [0.3, 13.992, 9.373], [6.107, 2.296, 12.659], [9.782, 10.706, 9.45], [8.396, 2.58, 13.728], [4.841, 4.442, 12.972], [12.301, 13.453, 9.32], [12.047, 3.995, 13.275], [9.769, 8.272, 12.073], [0.134, 0.763, 12.797], [4.907, 5.693, 0.737], [1.856, 5.581, 6.922], [11.952, 11.28, 10.407], [10.811, 2.387, 8.672], [3.15, 10.996, 1.182], [8.468, 3.637, 1.56], [2.323, 11.686, 4.607]], "Sb": [[5.727, 2.288, 4.191], [0.775, 7.441, 1.308], [0.477, 3.168, 1.614], [2.233, 12.815, 7.902], [7.429, 12.239, 5.624], [11.901, 10.304, 2.521], [9.464, 4.793, 5.064], [2.733, 3.691, 3.394], [9.114, 10.25, 2.949], [3.628, 10.986, 11.551], [12.077, 5.133, 6.342], [5.24, 8.92, 4.062], [2.301, 4.046, 12.214], [11.458, 13.492, 6.808], [11.807, 2.196, 1.057], [4.428, 0.139, 12.214], [7.948, 13.965, 1.816], [13.839, 9.536, 11.028], [5.023, 1.712, 8.647], [0.293, 2.275, 9.223], [14.353, 5.859, 8.859], [12.249, 7.322, 12.109], [12.725, 8.648, 0.258], [13.427, 8.778, 4.553], [9.728, 12.891, 3.837], [6.251, 5.603, 10.938], [7.796, 9.366, 5.372], [13.831, 11.049, 13.496], [10.48, 5.045, 8.763], [11.463, 7.912, 6.482], [10.934, 0.808, 10.827], [2.901, 14.306, 3.956], [5.788, 10.718, 1.872], [4.548, 8.373, 7.811], [2.2, 1.859, 14.11], [9.139, 10.264, 13.803], [2.341, 9.575, 9.303], [1.914, 7.061, 10.699]], "Se": [[7.174, 0.899, 6.861], [1.715, 10.068, 2.902], [0.51, 5.315, 14.267], [2.775, 0.636, 6.595], [8.969, 8.477, 9.759], [11.363, 11.925, 12.645], [2.597, 7.695, 6.134], [9.775, 0.689, 14.317], [2.334, 9.796, 13.607], [13.185, 14.208, 0.158], [8.253, 4.89, 7.38], [10.588, 4.621, 1.835], [3.042, 2.002, 10.595], [10.054, 2.131, 4.752], [7.839, 7.396, 2.425], [13.664, 6.573, 3.242], [8.602, 6.484, 13.212], [13.483, 8.234, 8.157], [3.803, 4.5, 7.782], [0.938, 4.157, 5.283], [2.514, 13.31, 1.047], [5.767, 9.61, 11.081], [1.014, 13.246, 11.558], [9.926, 11.261, 7.106], [8.301, 12.379, 10.272], [4.249, 10.789, 5.735], [0.44, 0.762, 3.499], [5.089, 7.96, 14.3], [6.806, 3.04, 10.347], [5.153, 2.4, 1.639], [5.385, 13.851, 9.887], [0.554, 11.758, 6.198], [6.128, 4.891, 4.492], [12.793, 1.962, 7.333], [6.123, 12.706, 13.452], [9.841, 3.601, 12.139], [3.236, 6.076, 2.45], [5.811, 12.865, 3.444]]}}, "run_times": ["melt and quench on a learned NEP in LAMMPS, and an anneal on PET-MAD-S 1.6, 6 runs (100 atoms): 1,178 to 1,282 s each on 4 vCPUs (AMD EPYC).", "r²SCAN+rVV10 relaxation in VASP, 6 runs (100 atoms): 494 to 1,432 s each on 16 vCPUs (AMD EPYC).", "a step, with no result, 4 runs: 110 to 15,462 s each on 16 vCPUs (AMD EPYC, Intel Xeon).", "r²SCAN+rVV10 elastic constants in VASP, 6 runs (100 atoms): 623 to 1,251 s each on 16 vCPUs (AMD EPYC, Intel Xeon).", "HSE06 levels in VASP, 4 runs (100 atoms): 130 to 446 s each on 16 vCPUs (AMD EPYC, Intel Xeon).", "r²SCAN optical spectrum in VASP, 4 runs (100 atoms): 353 to 498 s each on 16 vCPUs (AMD EPYC)."]}